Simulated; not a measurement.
{"material": "Hf0.5Zr0.5O2 with Cd on 9.38% of the cation sites and compensating vacancies on 4.69% of the O sites, stress-free", "series": ["Hf0.5Zr0.5O2 with 3 X on cation sites and 3 anion vacancies, in a cell of 32 formula units, stress-free: the element X changes", "Hf0.5Zr0.5O2 with n Cd on cation sites and n anion vacancies, in a cell of 32 formula units, stress-free: the number n changes", "Fluorite oxides with 3 Cd on cation sites and 3 anion vacancies, in a cell of 32 formula units, stress-free: the host changes"], "method": "Plane-wave PAW DFT in our DFT code, with static nuclei, in a neutral periodic cell of 32 formula units, Zr15Hf14Cd3O61. Structures were searched with the learned potential PET-MAD, which also proposed the steps, and relaxed on r²SCAN+rVV10's forces at the k-point (¼, ¼, ¼). Values in r²SCAN, PBEsol and LDA are each relaxed again in that functional, on its own lattice, and HSE06's are single points on the r²SCAN+rVV10 structures. Energies, gaps and charges are taken on four k-points that include Γ, after a search for lower electronic states, which also tries spin in the main method, and in the others if the gap is narrow. A gap is between the last filled and the first empty level there, a defect's included. The smooth cutoff is centred at 570 eV, or 510 eV in HSE06. The cell's edges are free and its angles held. The polar phase's long axis is a, its polar and spacer layers alternate along b, and its polar axis is c. Space groups are those of the pure oxides. The starting state was tested for a plateau by relaxing its atoms further, towards 0.001 eV/Å, and then its cell if they moved, and any fall of over 0.5 meV per formula unit was kept. The reversed states and any minimum on a route weren't tested so. The cations are in one fixed quasi-random arrangement. Coordinations are Hoppe's effective ones, with their weighted bond lengths. The dopants' and vacancies' sites aren't searched again in the reversed state, so it can differ in energy. Uniform reversal is a climbing elastic band on which the rows of anions along c are held in step, as is the ions' net shift along a and b. The atoms are otherwise free. A barrier is its top over the starting state. That top wasn't tested for a second unstable direction, so a lower way may lie beside it. The polarisation is half the charge that a reversal moves along c, by Berry phases. Those phases, and the images' and the reversed state's energies, are at (¼, ¼, ¼). The steepest slope is the field along c at which the band's own path would run downhill throughout. Nothing is relaxed in a field, so it only estimates the intrinsic coercive field. Real films switch by nuclei and moving walls, at lower fields. The free path holds no atoms, and its barrier depends on the cell's size. It was searched with PET-MAD, on which its way between the saddles rests. The other methods have only the saddle that is highest in the main one.", "known_errors": ["The checks against measurements give mean differences, for r²SCAN+rVV10 unless another method is named. Our marks were set beforehand. A value's is in brackets, and changes between compositions or stresses have to be within 50% of their size, with 80% going the right way.", "The polarisation by the tetragonal route, against spontaneous ones inferred from Y-doped HfO2 films: 12% off on 3 values (mark 20%). This met our marks.", "That polarisation, against √3 times the remanent one of (111) HfO2 films with Ce, Y or Zr: 2.1 times as large on 5 values (mark 20%); the changes are 46% off; 2 of 2 go the right way. This missed our marks. A remanent value counts only the part of a film that is polar and switches.", "The steepest slope of a uniform reversal's energy against its polarisation, on the route where it's least, against the coercive fields along c of (111) HfO2 films with Ce, Y or Zr: 7.7 times as large on 5 values (mark 50%). This missed our marks. Films switch by nuclei and moving walls.", "Barriers have no measured values. Other dopants weren't checked, nor the effects of vacancies or strain.", "VASP's r²SCAN+rVV10 differs by 4% on 22 barriers (of 74 meV per formula unit on average).", "In undoped crystals, on 24 barriers (of 106 meV per formula unit on average), the differences from the RPA are 5% for r²SCAN+rVV10, 7% for r²SCAN, 5% for PBEsol, 9% for LDA and 12% for HSE06.", "The free path is searched twice, the second time harder, and the lower sound one is kept. ", "Our DFT code warns that the Berry phases' mesh is coarse, but 2×2×4 k-points changed 15 polarisations by 0.3% at most.", "Another quasi-random arrangement of the dopants changed 48 uniform barriers by 11% on average, and 37 meV per formula unit at most."], "doubts": ["Some of these results are doubtful; see the notes after them."], "starting_state": {"r²SCAN+rVV10": {"a_b_c_A": [5.221, 5.084, 5.105], "volume_per_cation_site_A3": 33.88, "by_element": {"Cd": {"coordination": 5.9, "bond_A": 2.297, "bader_charge_e": 1.35}, "Hf": {"coordination": 6.5, "bond_A": 2.122, "bader_charge_e": 2.72}, "Zr": {"coordination": 6.4, "bond_A": 2.135, "bader_charge_e": 2.69}, "O": {"coordination": 3.3, "bond_A": 2.137, "bader_charge_e": -1.35}}, "mean_anion_shifts_from_fluorite_A": {"tetragonal_along_a": 0.294, "polar_along_c": 0.182, "antipolar_along_c": 0.179}}, "gap_eV": {"r²SCAN+rVV10": 3.75, "HSE06": 4.85}}, "uniform_reversal": {"by the tetragonal structure": {"motion": "The threefold oxygens go back through their fluorite sites, and the same layers end polar.", "no_band_to_a_reversed_state": "In r²SCAN+rVV10 the reversed state relaxed to a structure nearer to the tetragonal phase. It ended 0.32 Å rms from the pure tetragonal phase, with 2 atoms over 0.7 Å from its sites, and 29% of the way to the polar phase.", "r²SCAN+rVV10": {"tetragonal_minimum": "a distorted one, in which only 33% of the Hf and Zr that could have eight bonds keep them", "anions'_mean_travel_against_the_cations_A": 0.181, "effective_charge_of_an_anion_over_that_travel_e": -1.97, "images": {"charge_switched_uC_per_cm2": [0.0, 5.5, 11.0, 17.0, 22.7, 28.1, 32.2], "energy_meV_per_formula_unit": [0.0, 4.2, 8.3, 3.6, -8.6, -22.9, -29.6], "largest_force_left_eV_per_A": 0.05}}, "top": {"r²SCAN+rVV10": {"a_b_c_A": [5.197, 5.103, 5.1], "volume_per_cation_site_A3": 33.81, "by_element": {"Cd": {"coordination": 5.6, "bond_A": 2.281, "bader_charge_e": 1.35}, "Hf": {"coordination": 6.3, "bond_A": 2.12, "bader_charge_e": 2.73}, "Zr": {"coordination": 6.4, "bond_A": 2.136, "bader_charge_e": 2.69}, "O": {"coordination": 3.3, "bond_A": 2.137, "bader_charge_e": -1.35}}, "mean_anion_shifts_from_fluorite_A": {"tetragonal_along_a": 0.261, "polar_along_c": 0.114, "antipolar_along_c": 0.092}}, "gap_eV": {"r²SCAN+rVV10": 3.87, "HSE06": 4.97}}}, "with the layers changing roles": {"motion": "The spacer layers turn polar as the polar ones turn into spacers. Halfway is the Pbcn structure, or the tetragonal one where the antipolar shift vanishes.", "no_band_to_a_reversed_state": "In r²SCAN+rVV10 the reversed state relaxed to a structure nearer to the tetragonal phase. It ended 0.33 Å rms from the pure tetragonal phase, with 1 atom over 0.7 Å from its sites, and 21% of the way to the antipolar phase."}, "across the cation planes": {"motion": "The threefold oxygens go on through a plane of cations, by the Pbcm structure. That moves charge the opposite way to the other two routes.", "barrier_meV_per_formula_unit": {"r²SCAN+rVV10": 183.8, "r²SCAN": 189.4, "PBEsol": 178.9, "HSE06": 203.0}, "polarisation_uC_per_cm2": {"r²SCAN+rVV10": 71.8, "r²SCAN": 72.4, "PBEsol": 71.7}, "steepest_slope_as_a_field_there_and_back_MV_per_cm": {"r²SCAN+rVV10": [20.0, 23.2], "r²SCAN": [20.8, 24.9], "PBEsol": [19.0, 23.2]}, "reversed_state's_energy_meV_per_formula_unit": {"r²SCAN+rVV10": 52.3, "r²SCAN": 50.9, "PBEsol": 47.8}, "r²SCAN+rVV10": {"anions'_mean_travel_against_the_cations_A": 0.799, "effective_charge_of_an_anion_over_that_travel_e": -1.99, "images": {"charge_switched_uC_per_cm2": [0.0, 8.1, 15.5, 24.4, 37.3, 52.2, 68.4, 84.6, 101.5, 117.2, 129.7, 137.7, 143.5], "energy_meV_per_formula_unit": [0.0, 7.2, 29.8, 67.0, 110.0, 151.0, 174.9, 183.5, 171.5, 135.9, 102.3, 64.9, 52.3], "largest_force_left_eV_per_A": 0.05}}, "top": {"r²SCAN+rVV10": {"a_b_c_A": [5.264, 5.036, 5.073], "volume_per_cation_site_A3": 33.62, "by_element": {"Cd": {"coordination": 5.5, "bond_A": 2.282, "bader_charge_e": 1.34}, "Hf": {"coordination": 5.9, "bond_A": 2.096, "bader_charge_e": 2.7}, "Zr": {"coordination": 6.2, "bond_A": 2.13, "bader_charge_e": 2.67}, "O": {"coordination": 3.1, "bond_A": 2.114, "bader_charge_e": -1.34}}, "mean_anion_shifts_from_fluorite_A": {"tetragonal_along_a": 0.319, "polar_along_c": 0.651, "antipolar_along_c": 0.654}}, "gap_eV": {"r²SCAN+rVV10": 3.28, "HSE06": 4.35}}}}, "lowest_free_path_found": {"search": "PET-MAD relaxed 2 paths, towards 1 reversed state. The one that was kept, by its r²SCAN+rVV10 top, began as the route across the cation planes, taken by single rows of oxygen. It has 5 high summits in PET-MAD, of which r²SCAN+rVV10 refined 1.", "barrier_meV_per_formula_unit": {"r²SCAN+rVV10": 77.9, "HSE06": 77.4}, "PET-MAD": {"deepest_well_on_the_way_under_both_polar_states_meV_per_formula_unit": 6}, "r²SCAN+rVV10": {"barrier_eV_per_cell": 2.49, "barrier_over_the_lowest_uniform_one": 0.42, "rows_of_oxygen_at_the_top": {"under a fifth of the way": 0, "on their way": 1, "over four fifths of the way": 7}}, "top": {"r²SCAN+rVV10": {"a_b_c_A": [5.21, 5.081, 5.129], "volume_per_cation_site_A3": 33.94, "by_element": {"Cd": {"coordination": 6.0, "bond_A": 2.301, "bader_charge_e": 1.34}, "Hf": {"coordination": 6.5, "bond_A": 2.125, "bader_charge_e": 2.72}, "Zr": {"coordination": 6.4, "bond_A": 2.131, "bader_charge_e": 2.68}, "O": {"coordination": 3.3, "bond_A": 2.137, "bader_charge_e": -1.35}}, "mean_anion_shifts_from_fluorite_A": {"tetragonal_along_a": 0.185, "polar_along_c": 1.006, "antipolar_along_c": 1.014}}, "gap_eV": {"r²SCAN+rVV10": 3.82, "HSE06": 4.9}}}, "changes": {"from": "Hf0.5Zr0.5O2, stress-free", "the barrier to uniform reversal across the cation planes, in meV per formula unit": {"r²SCAN+rVV10": 35.6, "r²SCAN": 27.6, "PBEsol": 26.5, "HSE06": 21.5, "methods_agree_on_the_sign": "yes among these, but the polar phase isn't kept in LDA"}, "the barrier on the lowest free path found, in meV per formula unit": {"methods_agree_on_the_sign": "yes among these, but the polar phase isn't kept in LDA, and there is no value in r²SCAN and PBEsol"}, "the polarisation that reverses across the cation planes, in μC/cm²": {"r²SCAN+rVV10": 4.5, "r²SCAN": 3.9, "PBEsol": 4.7, "methods_agree_on_the_sign": "yes among these, but the polar phase isn't kept in LDA"}}, "r²SCAN+rVV10_structure_at_the_top_across_the_cation_planes": {"cell_A": [[10.528, 0.0, 0.0], [0.0, 10.072, 0.0], [0.0, 0.0, 10.146]], "fractional_positions": {"Cd": "0.0074 0.0057 0.9729; 0.2544 0.4990 0.2191; 0.5082 0.4951 0.4595", "Hf": "0.0043 0.0101 0.4824; 0.9775 0.2372 0.7272; 0.0232 0.5144 0.4960; 0.9857 0.7013 0.2247; 0.2533 0.2359 0.4600; 0.2547 0.7518 0.4479; 0.4888 0.2433 0.2118; 0.4913 0.2275 0.7254; 0.5132 0.5188 0.9678; 0.4900 0.7323 0.2222; 0.7368 0.0181 0.7165; 0.7666 0.2390 0.9662; 0.7715 0.2504 0.4617; 0.7684 0.7370 0.9545", "Zr": "0.9880 0.2479 0.2158; 0.0138 0.5133 0.9691; 0.9812 0.7513 0.7265; 0.2410 0.0118 0.2102; 0.2343 0.0263 0.7183; 0.2655 0.2400 0.9606; 0.2238 0.4924 0.7371; 0.2592 0.7421 0.9676; 0.5217 0.0070 0.9725; 0.5186 0.0145 0.4638; 0.4837 0.7628 0.7286; 0.7431 0.0124 0.2189; 0.7321 0.5143 0.2251; 0.7244 0.5056 0.7146; 0.7595 0.7340 0.4828", "O": "0.1379 0.1654 0.0981; 0.1248 0.1521 0.3379; 0.1187 0.1466 0.5894; 0.1245 0.1468 0.8386; 0.0564 0.4270 0.1956; 0.2049 0.4143 0.5349; 0.0413 0.4248 0.7247; 0.1877 0.4245 0.9455; 0.1219 0.6553 0.0936; 0.1168 0.6334 0.3584; 0.1478 0.6544 0.6012; 0.1227 0.6477 0.8451; 0.1544 0.9129 0.3958; 0.0621 0.9296 0.6961; 0.1905 0.9158 0.0314; 0.3809 0.1009 0.0890; 0.3780 0.0958 0.3334; 0.3725 0.1261 0.5817; 0.3787 0.0952 0.8435; 0.3685 0.3457 0.3479; 0.3188 0.3180 0.7681; 0.4191 0.3436 0.0402; 0.3804 0.6164 0.0838; 0.3784 0.6229 0.3618; 0.3765 0.5988 0.8209; 0.3163 0.8265 0.2322; 0.4205 0.8432 0.5040; 0.2975 0.8390 0.7344; 0.4430 0.8281 0.9433; 0.6291 0.1506 0.0988; 0.6260 0.1555 0.3467; 0.6225 0.1538 0.5921; 0.6228 0.1483 0.8519; 0.5645 0.4259 0.2215; 0.6958 0.4258 0.4935; 0.5464 0.4129 0.7263; 0.6781 0.4144 0.9683; 0.6248 0.6491 0.0916; 0.6376 0.6628 0.3406; 0.6120 0.6599 0.6026; 0.6204 0.6480 0.8457; 0.5650 0.9164 0.2276; 0.6892 0.9215 0.4768; 0.5550 0.9424 0.7283; 0.6974 0.9193 0.9922; 0.8702 0.1168 0.1018; 0.8799 0.0955 0.3507; 0.8683 0.1110 0.5961; 0.8636 0.1023 0.8423; 0.8070 0.3299 0.2520; 0.9535 0.3308 0.4723; 0.8002 0.3227 0.7294; 0.9396 0.3271 0.9645; 0.8678 0.6026 0.0942; 0.8773 0.5931 0.3522; 0.8761 0.6006 0.5997; 0.8651 0.5866 0.8412; 0.8631 0.8507 0.2322; 0.9332 0.8282 0.5116; 0.7927 0.8281 0.7384; 0.9469 0.8053 0.9341"}}, "notes_on_the_results": {"doubts": ["The cell that is listed as the polar phase is strongly distorted, and lies 34% of the way to the tetragonal phase. The other energies count from it.", "Of two searches for the stress-free polar phase, before any neutral vacancy was added, the less distorted cell was kept, which lay 34% of the way to another phase or variant. The other, at 39%, was 5 meV per formula unit lower in r²SCAN+rVV10.", "In LDA, the polar phase distorted past our own limits for counting it as that phase, or changed its variant. It ended 0.28 Å rms from the pure polar phase, with 5 atoms over 0.7 Å from its sites, and 38% of the way to the tetragonal phase.", "r²SCAN+rVV10 found no saddle near the free path's top, which was only relaxed across PET-MAD's path, and wasn't relaxed in other functionals.", "The free path's top lies at 6.37 eV a cell in PET-MAD and 2.49 in r²SCAN+rVV10, where an atom has moved 0.91 Å from the path. So the search is a poor guide here, and it wasn't tested that this saddle still joins the two states."]}, "run_times": ["tighter r²SCAN+rVV10 relaxations of the phases in our DFT code, 12 runs (93 atoms): 53 to 221 s each on 8 vCPUs (AMD EPYC, Intel Xeon).", "one route's r²SCAN+rVV10 relaxations and elastic bands in our DFT code, with starts and steps from PET-MAD, 3 runs (93 atoms): 637 to 1,776 s each on 8 vCPUs (AMD EPYC).", "a search for paths with PET-MAD, and its r²SCAN+rVV10 saddles in our DFT code, 2 runs (93 atoms): 1,434 to 1,827 s each on 16 vCPUs (AMD EPYC).", "r²SCAN+rVV10 single points in our DFT code, with a search for lower electronic states and Bader charges (93 atoms): 494 s on 16 vCPUs (AMD EPYC).", "the phases, bands and saddle relaxed again in r²SCAN, in our DFT code, with steps from PET-MAD (93 atoms): 554 s on 8 vCPUs (AMD EPYC).", "tighter r²SCAN relaxations of the phases in our DFT code (93 atoms): 198 s on 8 vCPUs (AMD EPYC).", "r²SCAN single points in our DFT code, with a search for lower electronic states (93 atoms): 175 s on 16 vCPUs (AMD EPYC).", "the phases, bands and saddle relaxed again in PBEsol, in our DFT code, with steps from PET-MAD (93 atoms): 517 s on 8 vCPUs (AMD EPYC).", "tighter PBEsol relaxations of the phases in our DFT code (93 atoms): 140 s on 8 vCPUs (AMD EPYC).", "PBEsol single points in our DFT code, with a search for lower electronic states (93 atoms): 60 s on 16 vCPUs (AMD EPYC).", "the phases, bands and saddle relaxed again in LDA, in our DFT code, with steps from PET-MAD (93 atoms): 137 s on 8 vCPUs (AMD EPYC).", "tighter LDA relaxations of the phases in our DFT code (93 atoms): 1,113 s on 8 vCPUs (Intel Xeon).", "LDA single points in our DFT code, with a search for lower electronic states (93 atoms): 42 s on 16 vCPUs (AMD EPYC).", "HSE06 single points in our DFT code, with a search for lower electronic states (93 atoms): 56 s on one H200.", "r²SCAN+rVV10 single points in our DFT code, with a search for lower electronic states and Berry phases (93 atoms): 711 s on 16 vCPUs (AMD EPYC).", "r²SCAN single points in our DFT code, with a search for lower electronic states and Berry phases (93 atoms): 274 s on 16 vCPUs (AMD EPYC).", "PBEsol single points in our DFT code, with a search for lower electronic states and Berry phases (93 atoms): 77 s on 16 vCPUs (AMD EPYC).", "r²SCAN+rVV10 single points in our DFT code, with a search for lower electronic states, 2 runs (93 atoms): 111 to 157 s each on 16 vCPUs (AMD EPYC)."]}